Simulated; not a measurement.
{"formula": "PtGeSe", "space_group": "P2_13", "property": "refractive index and optical absorption", "method": {"name": "r²SCAN by independent particles, moved to HSE06's gap, without excitons, local fields, phonons or spin–orbit coupling", "program": "dft", "known_error": "In our tests on 54 crystals with direct gaps over 1.2 eV, it missed the refractive index measured below the gap by 3% on average, while Abbe numbers were about a quarter too high, and absorption near the edge was often only half the measured."}, "notes": ["If p, d or f levels of Pt form a band edge, spin–orbit coupling mixes them, which can brighten a weak or forbidden transition, though not one that parity forbids.", "The onsets share the error of HSE06's gap. In our tests on nine compounds of Pd, Pt or Ir without moments, none an oxide, fluoride or chloride, HSE06 missed the measured gap by 0.3 eV on average, either way.", "Coordinates of k are in the reciprocal axes of the conventional cell."], "caution": "Some of these results are doubtful; see the notes after them.", "values": {"refractive_index_at_long_wavelengths": 4.32, "electronic_permittivity": 18.6, "refractive_index_at_589_nm": 5.98, "abbe_number": null, "onset_of_direct_absorption_at_1_per_μm_eV": 1.56, "onset_above_band_gap_eV": 0.47, "onset_of_direct_absorption_at_10_per_μm_eV": 1.63, "direct_absorption_at_589_nm_per_μm": 41, "efficiency_of_an_ideal_solar_cell_0.5_μm_thick_by_direct_absorption_percent": 19.5}, "structure": {"cell": {"a": 6.061}, "sites": [["Pt", "4a", 0.0082, 0.0082, 0.0082], ["Ge", "4a", 0.6169, 0.6169, 0.6169], ["Se", "4a", 0.3818, 0.3818, 0.3818]], "relaxed_in": "r²SCAN", "starting_structure": "a guess, made by putting other elements into another crystal's structure, and relaxing or resizing it with learned potentials"}, "ground_state": {"method": "r²SCAN", "program": "dft", "energy_above_hull_meV_per_atom": 22, "magnetic_order": "none"}, "notes_on_the_results": {"notes": ["Every transition is moved up by 0.27 eV, which makes the least direct gap 1.56 eV, as in HSE06. The band gap in HSE06 is 1.10 eV, and without phonons nothing is absorbed between the two.", "The transition across r²SCAN's least direct gap, at a point near k = (0.32, 0, 0.26), is weak: its Kane energy 2|p|²/m is 0.76 eV, as a mean over polarisations. The first transition at that point whose mean Kane energy is 1 eV or more lies 0.97 eV higher. But absorption is strong just above that gap, so the transition across the least direct gap doesn't describe the edge.", "Up to 9 eV, the mean ε₂, smoothed by 0.1 eV, has peaks of 24 at 2.3 eV, 26 at 3.4 eV and 8.8 at 6.7 eV.", "Light of 589 nm lies above the direct gap, so the index there is the real part of a complex one, which we haven't tested and which can change fast with the wavelength. The index doesn't rise from 656 nm to 486, where it is 5.30 and 4.69, so it has no Abbe number.", "Sunlight (AM1.5G) offers 44.2 mA/cm² above the band gap of 1.10 eV, of which a film 500 nm thick on a mirror, with no reflection at its front, absorbs 26.7 by direct transitions. With only the radiative loss of a perfect absorber with that gap, a film's efficiency would be 19.5%. With so indirect a gap a real film also absorbs with a phonon's help, as silicon does, and could be far more efficient.", "The remaining notes are on the crystal's structure and ground state.", "The crystal lies 22 meV per atom above another structure of this formula, a measured one (COD 2106920) in space group Pca2_1.", "At its size, the gap in r²SCAN is typically 20 to 40% too narrow, by our tests, and can be under half the real one."]}, "run_times": {"this_property": ["HSE06 single point with band energies (12 atoms, 5×5×5 k-mesh, bands at 8 k-points): 67 s on 16 vCPUs (AMD EPYC).", "HSE06 single point (12 atoms, 5×5×5 k-mesh): 36 s on 16 vCPUs (AMD EPYC).", "r²SCAN single point with independent-particle optics (12 atoms, 128 k-points, 161 bands, k·p interpolation between the k-points): 55 s on 4 vCPUs (AMD EPYC).", "r²SCAN single point with independent-particle optics (12 atoms, 128 k-points, 1 k-point for the optics, 37 empty bands): 23 s on 4 vCPUs (AMD EPYC).", "Together these used 33 vCPU-minutes."]}}